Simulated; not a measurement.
{"formula": "Na3CrV2Te6", "space_group": "C2/m", "property": "relaxed structure and formation energy", "method": {"name": "r²SCAN+rVV10", "program": "dft"}, "notes": ["A learned potential took the relaxation's first steps, and DFT finished it. No distortion of lower symmetry was looked for, except any that an order of spins or orbitals brings, so the crystal may be unstable against one.", "The values with spin–orbit coupling rest on a further run, with no atom moved and the spins started along c. All the others leave it out.", "The hull is built from a list of measured and predicted phases of these elements, in the same method. Most of those were relaxed by a learned potential and then loosely by DFT, which in a few left the potential's cell as it was.", "In our tests the cohesive energies of 22 transition metals missed by 0.4 eV per atom on average, and a compound carries its elements' errors in proportion.", "The states at the Fermi level are averaged over about 0.1 eV.", "A label such as Na1 counts that element's sites, in the structure's order.", "The formation energy is relative to bcc Na, antiferromagnetic bcc Cr, bcc V and trigonal Te.", "Our list of phases has no other structure of this formula, so none was compared.", "r²SCAN+rVV10 can give a metal moments that are too large, or that the real one lacks, and can choose the wrong order."], "caution": "Some of these results are doubtful; see the notes after them.", "structure": {"cell": {"a": 7, "b": 11.959, "c": 7.752, "beta": 107.34}, "sites": [["Na", "2a", 0, 0, 0], ["Na", "4g", 0, 0.3251, 0], ["Cr", "2d", 0, 0.5, 0.5], ["V", "4h", 0, 0.1524, 0.5], ["Te", "4i", 0.2484, 0, 0.7178], ["Te", "8j", 0.2284, 0.3325, 0.7021]], "relaxed_in": "r²SCAN+rVV10", "before_relaxation": {"source": "a calculated one from the Alexandria database", "space_group": "C2/m", "cell": {"a": 7.072, "b": 12.018, "c": 7.831, "beta": 107.09}, "sites": [["Na", "2a", 0, 0, 0], ["Na", "4g", 0, 0.3242, 0], ["Cr", "2d", 0, 0.5, 0.5], ["V", "4h", 0, 0.1508, 0.5], ["Te", "4i", 0.2475, 0, 0.7146], ["Te", "8j", 0.2273, 0.3318, 0.6961]]}}, "values": {"formation_energy_eV_per_atom": -0.761, "energy_above_hull_meV_per_atom": 8, "cohesive_energy_eV_per_atom": 3.43, "band_gap_eV": 0.0, "states_at_fermi_level_per_eV_per_atom": 0.31, "unenhanced_sommerfeld_coefficient_mJ_per_K2_per_mol_of_atoms": 0.73, "density_g_per_cm3": 5.3, "volume_Å3_per_atom": 25.81, "magnetic_order": "ferromagnetic", "kind_of_order_is_decided_in_this_method": false, "net_moment_μB_per_formula_unit": 7.1, "formation_energy_with_spin_orbit_eV_per_atom": -0.757, "band_gap_with_spin_orbit_eV": 0.0, "states_at_fermi_level_with_spin_orbit_per_eV_per_atom": 0.3, "dimensions_of_bonding": 3, "is_polar": false, "nearest_neighbours_Å": {"V–Te": 2.73, "Cr–Te": 2.74, "Na–Te": 3.14}, "neighbours": {"Na1": "6 Te (2 at 3.17 and 4 at 3.22 Å) [NaTe₆ octahedron, angles 77 to 103°]", "Na2": "6 Te (2 at 3.14, 2 at 3.16 and 2 at 3.18 Å) [NaTe₆ octahedron, angles 77 to 106°]", "Cr": "6 Te (4 at 2.74 and 2 at 2.78 Å) [CrTe₆ octahedron, angles 86 to 94°]", "V": "6 Te (2 at 2.73, 2 at 2.81 and 2 at 2.86 Å) [VTe₆ octahedron, angles 82 to 96°]", "Te1": "2 V at 2.73 Å, 1 Cr at 2.78 Å and 3 Na (2 at 3.16 and 1 at 3.17 Å)", "Te2": "1 Cr at 2.74 Å, 2 V at 2.81 and 2.86 Å and 3 Na (1 at 3.14, 1 at 3.18 and 1 at 3.22 Å)"}, "shortest_distances_of_other_pairs_Å": {"V–V": 3.64, "Na–Na": 3.89, "Cr–V": 3.95}, "lowest_mixture_of_other_formulas": [{"formula": "NaCrTe2", "space_group": "P-3m1", "share_of_atoms": 0.333, "formation_energy_eV_per_atom": -0.754, "structure_is_from": "OQMD"}, {"formula": "V3Te4", "space_group": "C2/m", "share_of_atoms": 0.292, "formation_energy_eV_per_atom": -0.595, "structure_is_from": "the Materials Project"}, {"formula": "Na2Te", "space_group": "Fm-3m", "share_of_atoms": 0.25, "formation_energy_eV_per_atom": -1.104, "structure_is_from": "the Materials Project"}, {"formula": "VTe2", "space_group": "Pa-3", "share_of_atoms": 0.125, "formation_energy_eV_per_atom": -0.547, "structure_is_by_analogy": true}], "energy_above_that_mixture_meV_per_atom": 8}, "notes_on_the_results": {"notes": ["Through its 6 Te, each Na shares edges with 6 Na, 2 Cr and 4 V, and corners with 2 Cr and 4 V. Through its 6 Te, Cr shares edges with 6 Na and 6 V, and corners with 6 Na. Through its 6 Te, V shares edges with 6 Na, 3 Cr and 3 V, and corners with 6 Na.", "The magnetic order is undecided, since the lowest states are too close to rank with confidence."], "on_the_method": {"known_error": "On compounds with a large volume per atom in our tests, it missed measured formation enthalpies by 0.06 eV per atom and volumes by 1.7% on average. Its competing phases and elements may have used any of our builds. Put on one zero, their energies agreed within 0.13 meV per atom in nine of ten, but about one magnetic run in fifty ended in another state."}}, "run_times": {"relaxation_and_ground_state": ["The learned potential PET-OMat, first guess at the structure, which DFT may not use (12 atoms): 7 s on 4 vCPUs (AMD EPYC).", "r²SCAN+rVV10 single point (12 atoms, 30 k-points, spin-polarised): 11 s on 4 vCPUs (AMD EPYC).", "r²SCAN+rVV10 single point, 16 runs (spin-polarised): from 10 s (12 atoms, 180 k-points, light settings) to 2.3 min (24 atoms, 90 k-points, light settings) on 16 vCPUs, summing to 12 min.", "r²SCAN+rVV10 relaxation (12 atoms, 160 k-points, spin-polarised, 6 steps): 39 s on 16 vCPUs (Intel Xeon).", "r²SCAN+rVV10 single point with band energies, 2 runs (12 atoms, 294 k-points, spin-polarised): 18 s (bands at 10 k-points) and 30 s (bands at 226 k-points) on 16 vCPUs (AMD EPYC).", "r²SCAN+rVV10 single point with density of states (12 atoms, 63 k-points, 504-point k-mesh for the density of states, spin-polarised): 58 s on 16 vCPUs (AMD EPYC).", "r²SCAN+rVV10+SOC single point with density of states (12 atoms, 63 k-points, 504-point k-mesh for the density of states): 52 s on 16 vCPUs (AMD EPYC).", "Together these used 4.0 vCPU-hours."]}}